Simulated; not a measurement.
{"formula": "Co8RhS8", "space_group": "Fm-3m", "property": "altermagnetism and spin splitting", "method": {"name": "r²SCAN", "program": "dft", "known_error": "Its classing of a given order agreed with a second analysis for all 137 antiferromagnets in our tests, so it is as sure as the calculated order and structure."}, "notes": ["The remaining notes are on the crystal's structure and ground state.", "r²SCAN puts the magnetic metals Cr, Fe and Co too low in energy beside many of their compounds, so this crystal's energy above the hull may be too high."], "caution": "The crystal's structure or ground state is in some doubt; see the notes after the results.", "values": {"is_altermagnet": false, "largest_spin_moment_within_a_sphere_μB": 0.43}, "structure": {"cell": {"a": 9.83}, "sites": [["Co", "32f", 0.374, 0.374, 0.374], ["Rh", "4a", 0, 0, 0], ["S", "8c", 0.25, 0.25, 0.25], ["S", "24e", 0.2438, 0, 0]], "relaxed_in": "r²SCAN", "starting_structure": "a calculated one from the Materials Project"}, "ground_state": {"method": "r²SCAN", "program": "dft", "energy_above_hull_meV_per_atom": 12, "magnetic_order": "antiferromagnetic", "kind_of_order_is_decided_in_this_method": false}, "notes_on_the_results": {"notes": ["In the calculated order, spins are opposed in 1/3 of the Co–Co pairs at 2.48 Å and in 2/3 at 3.45 Å. The real crystal's pattern can be another.", "It isn't an altermagnet, since an inversion takes one spin's atoms to the other's, which makes the two spins' bands the same at every k-point. None of the orders that were searched is one.", "The remaining notes are on the crystal's structure and ground state.", "The magnetic order is undecided, since the lowest states are too close to rank with confidence. DFT often gives a metal weak moments that the real one lacks, so this one's may not be real."]}}